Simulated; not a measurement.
{"material": "Cu/Pb", "family": "boundaries between two metals", "design": {"metal": "Cu", "partner": "Pb"}, "subject": "The boundary between the closest-packed planes of two metals", "method": "The DFT code: r²SCAN with PAW at 420 eV and Gaussian smearing of 0.2 eV, extrapolated to none, with Fe, Co and Ni ferromagnetic. A periodic stack has five closest-packed layers of each metal, in the smallest cell of any rotation that matches within 3%, or else 5%. The learned potential PET-OMat picks the best of 16 translations and sets the stack's period, and DFT then relaxes the atoms. Co is fcc. The clean faces are slabs of eight layers.", "check_against_measurements": {"summary": "Seven pairs were compared with values from hot multilayers and particles: Ag/Ni (0.76 J/m² for epitaxial layers, Josell 1993, or 0.44, Lewis 2000, while ours is turned by 30°), Ag/Co and Ag/Fe (An 2002 and 2003), Al/Pb (Shi 2002), Cu/Co (Watanabe 2008), Cu/Fe (0.52 to 3.3, Monzen 2002 and others) and Cu/Mo (only the geometric mean of an estimate of 0.5 to 2.0, Yeom 2024). The change between two pairs was 0.19 J/m² off, against 0.51 for predicting no change, but for the two pairs that were measured lowest, ours were 4.0 and 2.1 times the values for the same planes. No pair with Au or an hcp metal was checked, and nor was the work of separation.", "properties": {"energy of the boundary between the two metals": {"bar": "missed, with an error of 0.58 in the logarithm of the ratio between two pairs, against a bar of 0.45 and 1.07 for predicting no change, though it met an easier bar of 0.30 J/m² in their difference", "least_change_taken_as_resolved": "0.3 J/m²"}}}, "limits": "The boundary is abrupt, clean and at 0 K, and whether the two metals would mix or react there isn't tested. Its rotation is the one that gives a small cell, which needn't be the lowest in energy, and a real film may choose another. The result is the mean of the stack's two boundaries.", "values": [{"property": "energy of the boundary between the two metals", "value": 0.447, "unit": "J/m²"}, {"property": "work of separation", "value": 1.421, "unit": "J/m²"}], "report": "Cu is fcc, with neighbours 2.529 Å apart in its (111) plane, whose clean face costs 1.57 J/m².\nPb is fcc, with neighbours 3.531 Å apart in its (111) plane, whose clean face costs 0.30 J/m².\nThe joint's cell sets 13 Cu against 7 Pb in each of five layers. To fit, their closest-packed rows are turned 5° apart, and they share a mismatch of 2.4%. The learned potential PET-OMat found and first relaxed its structure, and r²SCAN in the DFT code relaxed its atoms further if its forces asked for that. The stack's period is the potential's, and DFT's stress corrects the energy for it.\nAt 0 K the boundary costs 0.45 J/m² over the equally strained crystals. Parting it into the two unstrained, clean faces takes 1.42 J/m².", "cells": [{"cell": "periodic stack of the two metals", "k_mesh": [5, 5, 2], "energy_eV": -848255.790198679, "stress_GPa": [[1.4147, 0.0066, -0.0024], [0.0066, 1.4255, 0.005], [-0.0024, 0.005, 0.0509]], "total_site_moment_bohr_magnetons": 0.0, "start_made_by": "relaxation in the learned potential PET-OMat", "start_angstrom": {"symbols": ["Cu", "Cu", "Cu", "Cu", "Cu", "Cu", "Cu", "Cu", "Cu", "Cu", "Cu", "Cu", "Cu", "Cu", "Cu", "Cu", "Cu", "Cu", "Cu", "Cu", "Cu", "Cu", "Cu", "Cu", "Cu", "Cu", "Cu", "Cu", "Cu", "Cu", "Cu", "Cu", "Cu", "Cu", "Cu", "Cu", "Cu", "Cu", "Cu", "Cu", "Cu", "Cu", "Cu", "Cu", "Cu", "Cu", "Cu", "Cu", "Cu", "Cu", "Cu", "Cu", "Cu", "Cu", "Cu", "Cu", "Cu", "Cu", "Cu", "Cu", "Cu", "Cu", "Cu", "Cu", "Cu", "Pb", "Pb", "Pb", "Pb", "Pb", "Pb", "Pb", "Pb", "Pb", "Pb", "Pb", "Pb", "Pb", "Pb", "Pb", "Pb", "Pb", "Pb", "Pb", "Pb", "Pb", "Pb", "Pb", "Pb", "Pb", "Pb", "Pb", "Pb", "Pb", "Pb", "Pb", "Pb", "Pb", "Pb", "Pb"], "cell": [[9.230722, 0.0, 0.0], [4.615361, 7.99404, 0.0], [-0.066406, -0.040579, 24.930443]], "positions": [[11.488264, 7.323993, -0.003209], [10.421775, 6.303845, 2.086003], [9.352515, 5.292045, 4.167621], [11.473319, 7.329815, 6.150774], [10.451643, 6.318728, 8.236922], [10.77279, 4.823966, 0.108229], [9.733853, 3.846975, 2.189376], [8.660078, 2.809667, 4.187986], [10.76996, 4.875001, 6.186767], [9.726915, 3.856361, 8.30805], [10.054893, 2.41598, 0.192792], [9.002581, 1.368997, 2.14734], [7.933226, 0.343763, 4.126469], [10.091029, 2.420095, 6.220145], [9.039777, 1.344968, 8.242006], [9.025972, 6.684033, 0.016498], [7.940553, 5.717529, 2.116514], [6.884609, 4.662931, 4.132585], [8.997314, 6.723759, 6.206689], [7.9062, 5.681542, 8.227464], [8.333273, 4.243867, 0.195908], [7.232532, 3.221794, 2.150942], [6.176581, 2.175353, 4.145709], [8.300938, 4.245817, 6.212404], [7.213728, 3.226497, 8.259417], [7.604881, 1.827257, 0.122998], [6.511496, 0.749756, 2.076569], [5.442499, -0.257328, 4.13017], [7.598779, 1.777315, 6.210392], [6.549934, 0.757119, 8.272257], [6.556518, 6.101931, 0.008215], [5.468939, 5.07993, 2.053275], [4.41694, 4.035203, 4.100413], [6.535898, 6.103971, 6.112803], [5.436441, 5.083812, 8.069278], [5.861842, 3.644692, 0.032349], [4.772055, 2.60342, 2.058796], [3.711244, 1.591696, 4.137588], [5.828924, 3.609254, 6.150905], [4.744666, 2.641671, 8.252027], [5.117571, 1.186689, -0.04187], [4.043575, 0.163529, 2.043962], [2.976705, -0.84225, 4.120576], [5.110064, 1.17006, 6.224161], [4.035399, 0.143322, 8.305765], [4.041294, 5.468022, -0.037393], [2.998538, 4.452748, 2.083767], [1.931511, 3.437432, 4.166219], [4.034231, 5.480135, 6.079488], [2.997008, 4.502597, 8.163782], [3.315117, 3.007833, 0.033599], [2.29456, 1.99777, 2.118859], [1.219159, 0.989269, 4.140293], [3.347673, 3.024254, 6.183393], [2.281401, 1.999841, 8.268915], [2.604348, 0.577041, -0.002191], [1.554082, -0.444074, 2.057526], [0.492892, -1.477857, 4.078547], [2.642446, 0.583778, 6.188078], [1.549309, -0.49497, 8.136666], [0.114873, -0.013054, 0.023039], [-0.937291, -1.087048, 2.047167], [-2.008885, -2.103607, 4.103487], [0.149438, -0.036215, 6.118063], [-0.900884, -1.082014, 8.075235], [22.994436, 13.945605, 10.702222], [21.66691, 12.434328, 13.676612], [20.355485, 10.918427, 16.598482], [22.983281, 13.964924, 19.519098], [21.643539, 12.464807, 22.525362], [22.33181, 10.534115, 10.70586], [21.015446, 9.001073, 13.682848], [19.693123, 7.488027, 16.596467], [22.332865, 10.54507, 19.530465], [20.993196, 8.989034, 22.498574], [19.723545, 12.781298, 10.671367], [18.37932, 11.297375, 13.680935], [17.054839, 9.778196, 16.599166], [19.697677, 12.827016, 19.521738], [18.373525, 11.301719, 22.492896], [19.036433, 9.366539, 10.71869], [17.709974, 7.866981, 13.68705], [16.392786, 6.348784, 16.596618], [19.038034, 9.399585, 19.508611], [17.716236, 7.891079, 22.481377], [16.378235, 11.632588, 10.698954], [15.079323, 10.151149, 13.684386], [13.758658, 8.633293, 16.597502], [16.397007, 11.684426, 19.525113], [15.111948, 10.145147, 22.522978], [15.757993, 8.270689, 10.697419], [14.415799, 6.722331, 13.671308], [13.100392, 5.20696, 16.596246], [15.732478, 8.266781, 19.515968], [14.419915, 6.720858, 22.493955], [12.404004, 7.10877, 10.672384], [11.12071, 5.582866, 13.673542], [9.801354, 4.065296, 16.599356], [12.438746, 7.113908, 19.512659], [11.140157, 5.624128, 22.496327]]}, "relaxed_by_dft_angstrom": {"symbols": ["Cu", "Cu", "Cu", "Cu", "Cu", "Cu", "Cu", "Cu", "Cu", "Cu", "Cu", "Cu", "Cu", "Cu", "Cu", "Cu", "Cu", "Cu", "Cu", "Cu", "Cu", "Cu", "Cu", "Cu", "Cu", "Cu", "Cu", "Cu", "Cu", "Cu", "Cu", "Cu", "Cu", "Cu", "Cu", "Cu", "Cu", "Cu", "Cu", "Cu", "Cu", "Cu", "Cu", "Cu", "Cu", "Cu", "Cu", "Cu", "Cu", "Cu", "Cu", "Cu", "Cu", "Cu", "Cu", "Cu", "Cu", "Cu", "Cu", "Cu", "Cu", "Cu", "Cu", "Cu", "Cu", "Pb", "Pb", "Pb", "Pb", "Pb", "Pb", "Pb", "Pb", "Pb", "Pb", "Pb", "Pb", "Pb", "Pb", "Pb", "Pb", "Pb", "Pb", "Pb", "Pb", "Pb", "Pb", "Pb", "Pb", "Pb", "Pb", "Pb", "Pb", "Pb", "Pb", "Pb", "Pb", "Pb", "Pb", "Pb"], "cell": [[9.230722, 0.0, 0.0], [4.615361, 7.99404, 0.0], [-0.066406, -0.040579, 24.930443]], "positions": [[11.487912, 7.324335, -0.012256], [10.422012, 6.306435, 2.081036], [9.351382, 5.289827, 4.162709], [11.474802, 7.327038, 6.165805], [10.447763, 6.314461, 8.246649], [10.774514, 4.836887, 0.103359], [9.731049, 3.84688, 2.169264], [8.659889, 2.809584, 4.18025], [10.767854, 4.872565, 6.194727], [9.726024, 3.853709, 8.315777], [10.060469, 2.417997, 0.161417], [9.006772, 1.367924, 2.132281], [7.934141, 0.34354, 4.128002], [10.090358, 2.420569, 6.225278], [9.031403, 1.354072, 8.2444], [9.019242, 6.695249, 0.018084], [7.938551, 5.714784, 2.102219], [6.884854, 4.662844, 4.132324], [8.997278, 6.722668, 6.215048], [7.911705, 5.686408, 8.236053], [8.327704, 4.244933, 0.163437], [7.232702, 3.222709, 2.134744], [6.177609, 2.176903, 4.143857], [8.302132, 4.244369, 6.2199], [7.21667, 3.226612, 8.266717], [7.603183, 1.815662, 0.112657], [6.51243, 0.747128, 2.069412], [5.44285, -0.258319, 4.133018], [7.596545, 1.778503, 6.21636], [6.542845, 0.752916, 8.278141], [6.551959, 6.100527, -0.003164], [5.46763, 5.081398, 2.045154], [4.417888, 4.037333, 4.105063], [6.536626, 6.103347, 6.128241], [5.442904, 5.083248, 8.10141], [5.856427, 3.640078, 0.025404], [4.77269, 2.604546, 2.051086], [3.711061, 1.592687, 4.134475], [5.830386, 3.612073, 6.163695], [4.750713, 2.632473, 8.251849], [5.117069, 1.18334, -0.040557], [4.042353, 0.165165, 2.039397], [2.9764, -0.843851, 4.121629], [5.111461, 1.168991, 6.228384], [4.035487, 0.148992, 8.304691], [4.041426, 5.47162, -0.046878], [3.001314, 4.454302, 2.075984], [1.9298, 3.437685, 4.159706], [4.036801, 5.480081, 6.099414], [2.995096, 4.490248, 8.170038], [3.319868, 3.012298, 0.025675], [2.293443, 1.999702, 2.103993], [1.218333, 0.988434, 4.138343], [3.346926, 3.021663, 6.188662], [2.280974, 2.000563, 8.278915], [2.610282, 0.580724, -0.00844], [1.556518, -0.446725, 2.049962], [0.493192, -1.477958, 4.085688], [2.641468, 0.586307, 6.194542], [1.551259, -0.483346, 8.147988], [0.122529, -0.021707, 0.020106], [-0.936841, -1.088154, 2.041254], [-2.007416, -2.104512, 4.109377], [0.145532, -0.036325, 6.133164], [-0.905881, -1.083981, 8.108389], [22.998147, 13.948, 10.706883], [21.66812, 12.436784, 13.715329], [20.357238, 10.915005, 16.60139], [22.983965, 13.966395, 19.481276], [21.615248, 12.483088, 22.507512], [22.334621, 10.535631, 10.705906], [21.008562, 8.999592, 13.721306], [19.68814, 7.485818, 16.596949], [22.333259, 10.539387, 19.487976], [20.984613, 8.978519, 22.500486], [19.749106, 12.761856, 10.689263], [18.38069, 11.293496, 13.717278], [17.059479, 9.781108, 16.600737], [19.696484, 12.822766, 19.48261], [18.371239, 11.302505, 22.490699], [19.031924, 9.368188, 10.725872], [17.710039, 7.870996, 13.720944], [16.39128, 6.351438, 16.595044], [19.038237, 9.395657, 19.475915], [17.719681, 7.890072, 22.472604], [16.369806, 11.628091, 10.692916], [15.082661, 10.151473, 13.713174], [13.758933, 8.633029, 16.59823], [16.396581, 11.684592, 19.486215], [15.138051, 10.128215, 22.505415], [15.766286, 8.281474, 10.69474], [14.41585, 6.726246, 13.710023], [13.100467, 5.208512, 16.586249], [15.740119, 8.265859, 19.476899], [14.416978, 6.721406, 22.49087], [12.377832, 7.125332, 10.692883], [11.120752, 5.581634, 13.712881], [9.801458, 4.063621, 16.611662], [12.434961, 7.114026, 19.484286], [11.14956, 5.633151, 22.505377]]}}], "run_times": ["r²SCAN equation of state in the DFT code, 2 runs (1 atoms): 15 to 16 s each on 16 vCPUs (Intel Xeon).", "search for the joint's structure with the learned potential PET-OMat (100 atoms): 39 s on 16 vCPUs (AMD EPYC).", "r²SCAN relaxation (100 atoms): 752 s on 60 vCPUs (AMD EPYC).", "r²SCAN energy of the strained crystal, 4 runs (1 atoms): 12 to 27 s each on 16 vCPUs (AMD EPYC, Intel Xeon).", "r²SCAN relaxation, 2 runs (8 atoms): 19 to 21 s each on 16 vCPUs (AMD EPYC, Intel Xeon)."]}